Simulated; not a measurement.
{"material": "Mo₀.₂₅W₀.₇₅Te₂ on MoSe₂", "family": "stacked monolayers of transition-metal dichalcogenides", "design": {"first": "MoSe2", "second": "Mo0.25W0.75Te2"}, "what": "The band offsets of one monolayer on another. The barrier for an electron is the second sheet's conduction edge less the first's, and for a hole the first's valence edge less the second's. Where a sheet's two faces are of different elements, the one named last faces the other sheet. A polar sheet's free structure may be given either way up. No sheet's stability was tested. Structures are Cartesian, in Å.", "method": "Each free sheet is relaxed in r²SCAN+rVV10 within its structure type, after a rough relaxation in PBEsol. Its band edges against the vacuum are HSE06's, with r²SCAN's shift by spin–orbit coupling. A slightly strained common cell, relaxed in r²SCAN+rVV10, adds the dipole that joining makes. It stands for a twisted or incommensurate stack, on which the spacing and binding depend. The sheets' mixing of states and screening of each other are left out, as are excitons, and an alloy is one ordered cell. All is in VASP, without spin polarisation.", "check_against_measurements": {"summary": "Five measured barriers for electrons, all between dichalcogenides of Mo, W or Pt, were missed by 0.07 eV on average, and the difference between two that share a sheet by 0.13 eV, against 0.29 for predicting no change. Three are differences of excitons' energies that neglect their binding, so are probably too small (Baranowski 2017, Catanzaro 2023, Zhao 2024), one is converted from a valence offset (Li 2021, with Goryca 2019's gaps), and the only one from tunnelling spectra was missed by 0.26 eV (Zhang 2025). No polar sheet, no sheet of Zr, Hf or Pd, and no gap or binding energy was checked.", "properties": {"barrier for electrons": {"bar": "missed, with only five measured junctions and four independent changes, where it asks for six of each (their error in a change was 0.13 eV, against 0.29 for predicting none)", "least_change_taken_as_resolved": "0.3 eV"}}, "failed": {"barrier for holes": "an error in a change of 1.12 eV, against a bar of 0.35 and 1.07 for predicting no change, mostly through three doubtful measurements among nine"}}, "warnings": ["The telluride alloy is in its prismatic form. Grown crystals with over about 8% of W are distorted semimetals instead (Rhodes et al., arXiv:1610.02480)."], "caution": "Some of these results are doubtful; see the notes after them.", "first": {"name": "MoSe2", "formula": "MoSe2", "structure_type": "trigonal prisms, like MoS₂", "edges_against_the_facing_vacuum_eV": {"r2SCAN": {"valence": -5.551, "conduction": -3.987}, "HSE06": {"valence": -5.744, "conduction": -3.84}, "HSE06_with_spin_orbit_shift": {"valence": -5.643, "conduction": -3.849}}, "edges_in_this_cell's_zone": ["K", "K"], "gap_eV": 1.795, "least_direct_gap_eV": 1.795, "vacuum_rise_from_far_to_facing_side_eV": 0.0, "before_relaxing": {"symbols": ["Se", "Mo", "Se"], "cell": [[3.3536, 0.0, 0.0], [-1.6768, 2.904303, 0.0], [0.0, 0.0, 17.349461]], "positions": [[-0.0, 1.936202, 7.0], [0.0, 0.0, 8.674731], [-0.0, 1.936202, 10.349461]]}, "relaxed": {"symbols": ["Se", "Mo", "Se"], "cell": [[3.307754, 0.0, 0.0], [-1.653877, 2.864599, 0.0], [0.0, 0.0, 17.318361]], "positions": [[-0.0, 1.909733, 7.0], [-0.0, 0.0, 8.65918], [-0.0, 1.909733, 10.318361]]}}, "second": {"name": "Mo0.25W0.75Te2", "formula": "MoW3Te8", "structure_type": "trigonal prisms, with the metals ordered in a 2×2 cell", "edges_against_the_facing_vacuum_eV": {"r2SCAN": {"valence": -4.885, "conduction": -3.723}, "HSE06": {"valence": -5.062, "conduction": -3.582}, "HSE06_with_spin_orbit_shift": {"valence": -4.825, "conduction": -3.601}}, "edges_in_this_cell's_zone": ["K", "K"], "gap_eV": 1.223, "least_direct_gap_eV": 1.223, "vacuum_rise_from_far_to_facing_side_eV": -0.0, "before_relaxing": {"symbols": ["Te", "Mo", "Te", "Te", "W", "Te", "Te", "W", "Te", "Te", "W", "Te"], "cell": [[7.1788, 0.0, 0.0], [-3.5894, 6.217023, 0.0], [0.0, 0.0, 17.58497]], "positions": [[0.0, 2.072341, 7.0], [0.0, 0.0, 8.792485], [0.0, 2.072341, 10.58497], [-1.7947, 5.180853, 7.0], [-1.7947, 3.108512, 8.792485], [-1.7947, 5.180853, 10.58497], [3.5894, 2.072341, 7.0], [3.5894, 0.0, 8.792485], [3.5894, 2.072341, 10.58497], [1.7947, 5.180853, 7.0], [1.7947, 3.108512, 8.792485], [1.7947, 5.180853, 10.58497]]}, "relaxed": {"symbols": ["Te", "Mo", "Te", "Te", "W", "Te", "Te", "W", "Te", "Te", "W", "Te"], "cell": [[7.085691, 0.0, 0.0], [-3.542846, 6.136389, 0.0], [0.0, 0.0, 17.596653]], "positions": [[-0.0, 2.044153, 7.0], [-0.0, 0.0, 8.798326], [-0.0, 2.044153, 10.596653], [-1.772557, 5.114312, 7.0], [-1.767593, 3.070406, 8.798326], [-1.772557, 5.114312, 10.596653], [3.542846, 2.045463, 7.002985], [-0.0, 6.131966, 8.798326], [3.542846, 2.045463, 10.593668], [1.772557, 5.114312, 7.0], [1.767593, 3.070406, 8.798326], [1.772557, 5.114312, 10.596653]]}}, "alignment": "type II, with electrons in MoSe₂ and holes in Mo₀.₂₅W₀.₇₅Te₂, 1.07 eV apart", "barriers_from_first_into_second_eV": {"electron": 0.155, "hole": -0.727}, "stack": {"principal_strains": [[0.0146, 0.0146], [-0.014, -0.014]], "spacing_A": 3.693, "rigid_binding_meV_per_A2": 17.43, "rise_of_second_sheet_by_the_dipole_eV": -0.092, "before_relaxing": {"symbols": ["Se", "Mo", "Se", "Se", "Mo", "Se", "Se", "Mo", "Se", "Se", "Mo", "Se", "Se", "Mo", "Se", "Se", "Mo", "Se", "Se", "Mo", "Se", "Se", "Mo", "Se", "Se", "Mo", "Se", "Se", "Mo", "Se", "Se", "Mo", "Se", "Se", "Mo", "Se", "Se", "Mo", "Se", "Te", "Mo", "Te", "Te", "W", "Te", "Te", "W", "Te", "Te", "W", "Te", "Te", "Mo", "Te", "Te", "W", "Te", "Te", "W", "Te", "Te", "W", "Te", "Te", "Mo", "Te", "Te", "W", "Te", "Te", "W", "Te", "Te", "W", "Te"], "cell": [[12.100767, 0.0, 0.0], [6.050384, 10.479572, 0.0], [0.0, 0.0, 24.344014]], "positions": [[10.704525, 8.329916, 7.0], [9.308282, 9.673451, 8.65918], [10.704525, 8.329916, 10.318361], [13.962424, 7.523795, 7.0], [12.566181, 8.86733, 8.65918], [13.962424, 7.523795, 10.318361], [5.119556, 6.717674, 7.0], [15.82408, 8.061209, 8.65918], [5.119556, 6.717674, 10.318361], [8.377454, 5.911553, 7.0], [6.981212, 7.255088, 8.65918], [8.377454, 5.911553, 10.318361], [11.635353, 5.105432, 7.0], [10.239111, 6.448968, 8.65918], [11.635353, 5.105432, 10.318361], [2.792485, 4.299311, 7.0], [13.497009, 5.642847, 8.65918], [2.792485, 4.299311, 10.318361], [6.050384, 3.493191, 7.0], [4.654141, 4.836726, 8.65918], [6.050384, 3.493191, 10.318361], [9.308283, 2.68707, 7.0], [7.91204, 4.030605, 8.65918], [9.308283, 2.68707, 10.318361], [12.566181, 1.880949, 7.0], [11.169939, 3.224484, 8.65918], [12.566181, 1.880949, 10.318361], [3.723313, 1.074828, 7.0], [2.327071, 2.418363, 8.65918], [3.723313, 1.074828, 10.318361], [6.981212, 0.268707, 7.0], [5.584969, 1.612242, 8.65918], [6.981212, 0.268707, 10.318361], [16.289494, 9.942158, 7.0], [8.842868, 0.806121, 8.65918], [16.289494, 9.942158, 10.318361], [7.446626, 9.136037, 7.0], [0.0, 0.0, 8.65918], [7.446626, 9.136037, 10.318361], [11.403016, 5.410905, 17.344014], [12.410767, 7.156381, 15.545688], [11.403016, 5.410905, 13.747361], [11.403015, 1.915478, 17.344014], [12.406406, 3.663191, 15.545688], [11.403015, 1.915478, 13.747361], [8.377178, 7.156382, 17.341029], [9.387755, 1.920372, 15.545688], [8.377178, 7.156382, 13.750346], [8.375887, 3.663191, 17.344014], [9.387755, 5.40601, 15.545688], [8.375887, 3.663191, 13.747361], [5.352632, 1.917714, 17.344014], [6.360384, 3.663191, 15.545688], [5.352632, 1.917714, 13.747361], [11.403015, 8.901859, 17.344014], [6.356023, 0.17, 15.545688], [11.403015, 8.901859, 13.747361], [2.326794, 3.663191, 17.341029], [9.387755, 8.906754, 15.545688], [2.326794, 3.663191, 13.750346], [2.325503, 0.170001, 17.344014], [3.337371, 1.912819, 15.545688], [2.325503, 0.170001, 13.747361], [5.352632, 8.904096, 17.344014], [0.31, 0.17, 15.545688], [5.352632, 8.904096, 13.747361], [5.352632, 5.408668, 17.344014], [6.356023, 7.156381, 15.545688], [5.352632, 5.408668, 13.747361], [8.377177, 0.17, 17.341029], [3.337372, 5.413563, 15.545688], [8.377177, 0.17, 13.750346], [14.42627, 7.156382, 17.344014], [15.438139, 8.899201, 15.545688], [14.42627, 7.156382, 13.747361]]}, "relaxed": {"symbols": ["Se", "Mo", "Se", "Se", "Mo", "Se", "Se", "Mo", "Se", "Se", "Mo", "Se", "Se", "Mo", "Se", "Se", "Mo", "Se", "Se", "Mo", "Se", "Se", "Mo", "Se", "Se", "Mo", "Se", "Se", "Mo", "Se", "Se", "Mo", "Se", "Se", "Mo", "Se", "Se", "Mo", "Se", "Te", "Mo", "Te", "Te", "W", "Te", "Te", "W", "Te", "Te", "W", "Te", "Te", "Mo", "Te", "Te", "W", "Te", "Te", "W", "Te", "Te", "W", "Te", "Te", "Mo", "Te", "Te", "W", "Te", "Te", "W", "Te", "Te", "W", "Te"], "cell": [[12.100767, 0.0, 0.0], [6.050384, 10.479572, 0.0], [0.0, 0.0, 24.615196]], "positions": [[10.703638, 8.330729, 7.000416], [9.307163, 9.6739, 8.643935], [10.701121, 8.32828, 10.283654], [13.963498, 7.52406, 7.000146], [12.564558, 8.867906, 8.642065], [13.959843, 7.526411, 10.280556], [5.119623, 6.717983, 7.000601], [15.824182, 8.062095, 8.643139], [5.119138, 6.719652, 10.287993], [8.377282, 5.911437, 7.000727], [6.981574, 7.254996, 8.644249], [8.377604, 5.90709, 10.287611], [11.635088, 5.104333, 7.0], [10.238606, 6.448015, 8.641887], [11.63675, 5.102085, 10.278839], [2.792871, 4.299251, 7.000361], [13.497509, 5.643204, 8.640722], [2.796144, 4.302774, 10.28323], [6.050501, 3.493268, 7.001092], [4.655693, 4.837872, 8.642958], [6.051794, 3.493618, 10.29231], [9.308585, 2.686916, 7.000651], [7.912607, 4.029455, 8.643461], [9.30938, 2.684458, 10.288998], [12.566276, 1.880779, 7.000575], [11.170616, 3.222681, 8.642175], [12.569987, 1.88134, 10.286521], [3.723142, 1.074663, 7.00075], [2.328067, 2.418925, 8.642985], [3.724605, 1.07635, 10.289935], [6.981134, 0.268949, 7.000859], [5.584534, 1.613006, 8.643674], [6.977948, 0.269817, 10.289792], [16.289596, 9.94204, 7.000803], [8.842244, 0.805539, 8.643658], [16.287334, 9.943664, 10.289248], [7.446618, 9.13603, 7.000845], [0.000151, -0.00035, 8.644587], [7.446529, 9.134943, 10.289829], [11.403937, 5.412359, 17.615074], [12.411435, 7.157147, 15.799425], [11.401583, 5.414667, 13.985598], [11.403746, 1.914043, 17.614807], [12.404664, 3.662696, 15.797683], [11.399554, 1.914881, 13.978848], [8.376997, 7.156564, 17.611567], [9.387064, 1.921718, 15.79727], [8.377448, 7.158729, 13.981614], [8.374295, 3.66331, 17.61488], [9.386314, 5.406418, 15.798208], [8.371494, 3.664754, 13.976717], [5.353182, 1.919056, 17.614887], [6.359959, 3.662679, 15.797887], [5.354369, 1.918478, 13.97522], [11.403744, 8.9005, 17.614973], [6.35655, 0.17091, 15.797712], [11.407841, 8.903472, 13.980844], [2.326505, 3.6632, 17.611636], [9.388572, 8.907705, 15.796475], [2.324905, 3.659589, 13.985176], [2.323897, 0.169842, 17.614545], [3.337641, 1.911186, 15.797353], [2.323924, 0.170594, 13.976668], [5.353356, 8.905553, 17.614623], [0.309827, 0.169814, 15.796576], [5.354115, 8.903926, 13.976839], [5.353547, 5.407373, 17.614803], [6.355245, 7.156216, 15.796621], [5.353527, 5.403459, 13.977601], [8.377408, 0.170036, 17.611281], [3.338243, 5.412608, 15.798476], [8.378506, 0.170941, 13.980137], [14.424641, 7.156437, 17.615196], [15.439572, 8.89941, 15.797035], [14.427597, 7.153843, 13.984059]]}}, "notes_on_the_results": {"warnings": ["One barrier is too near zero for this method to settle the type of alignment."]}, "run_times": ["r²SCAN+rVV10 relaxation of a free sheet in VASP, on 10×10 k-points (3 atoms): 293 s on 16 vCPUs (Intel Xeon).", "r²SCAN and HSE06 bands of a free sheet in VASP, on 18×18 k-points (3 atoms): 258 s on 16 vCPUs (Intel Xeon).", "r²SCAN bands of a free sheet with spin–orbit coupling in VASP, on 36×36 k-points (3 atoms): 449 s on 16 vCPUs (Intel Xeon).", "r²SCAN+rVV10 relaxation of a free sheet in VASP, on 5×5 k-points (12 atoms): 1,601 s on 16 vCPUs (AMD EPYC).", "r²SCAN and HSE06 bands of a free sheet in VASP, on 6×6 k-points (12 atoms): 385 s on 60 vCPUs (Intel Xeon).", "r²SCAN bands of a free sheet with spin–orbit coupling in VASP, on 6×6 k-points (12 atoms): 180 s on 60 vCPUs (Intel Xeon).", "r²SCAN+rVV10 search for the stack's spacing in VASP, on 2×2 k-points (75 atoms): 1,719 s on 60 vCPUs (AMD EPYC).", "r²SCAN+rVV10 relaxation of the stack in VASP, on 2×2 k-points (75 atoms): 1,274 s on 60 vCPUs (AMD EPYC).", "r²SCAN+rVV10 energy and dipole of the stack in VASP, on 2×2 k-points (75 atoms): 922 s on 60 vCPUs (Intel Xeon).", "r²SCAN+rVV10 energy and dipole of the stack's lower sheet in VASP, on 2×2 k-points (39 atoms): 419 s on 60 vCPUs (AMD EPYC).", "r²SCAN+rVV10 energy and dipole of the stack's upper sheet in VASP, on 2×2 k-points (36 atoms): 400 s on 60 vCPUs (AMD EPYC)."]}